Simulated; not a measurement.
{"formula": "Rb2PaTaO6", "space_group": "P4mm", "property": "refractive index and optical absorption", "method": {"name": "r²SCAN by independent particles, moved to HSE06's gap, without excitons, local fields, phonons or spin–orbit coupling", "program": "dft", "known_error": "In our tests on 54 crystals with direct gaps over 1.2 eV, it missed the refractive index measured below the gap by 3% on average, while Abbe numbers were about a quarter too high, and absorption near the edge was often only half the measured."}, "notes": ["If p, d or f levels of Pa form a band edge, spin–orbit coupling mixes them, which can brighten a weak or forbidden transition, though not one that parity forbids, and can shrink the spread between polarisations. r²SCAN misplaces the f levels of Pa, so the transitions from or to them are unreliable.", "The onsets share the error of HSE06's gap. In our three tests on gaps that end in an empty f level, HSE06 without spin–orbit coupling lay 0 to 1.1 eV above the measured optical gap.", "The remaining notes are on the crystal's structure and ground state.", "Few compounds of Pa have been made, so a missing competing phase is likelier than usual.", "Where empty 5f levels set the gap, that in r²SCAN can be far narrower than a hybrid functional's, and we haven't tested it against measurement.", "With spin–orbit coupling a gap in r²SCAN is usually too narrow, so it needn't be nearer the real one than the gap without."], "structure": {"cell": {"a": 5.912, "c": 4.361}, "sites": [["Rb", "2c", 0.5, 0, 0], ["Pa", "1a", 0, 0, 0.487], ["Ta", "1b", 0.5, 0.5, 0.54], ["O", "1a", 0, 0, 0.9857], ["O", "1b", 0.5, 0.5, 0.9584], ["O", "4d", 0.2626, 0.2626, 0.4818]], "relaxed_in": "r²SCAN", "starting_structure": "a calculated one from the Alexandria database"}, "values": {"refractive_index_at_long_wavelengths": 1.98, "electronic_permittivity": 3.91, "refractive_index_at_589_nm": 2.02, "refractive_index_at_589_nm_by_polarisation": {"across c": 2.02, "along c": 2.0}, "birefringence_at_long_wavelengths": 0.014, "birefringence_at_589_nm": 0.018, "abbe_number": 35, "onset_of_direct_absorption_at_1_per_μm_eV": 5.19, "onset_above_band_gap_eV": 0.35, "onset_of_direct_absorption_at_10_per_μm_eV": 5.35, "direct_absorption_at_589_nm_per_μm": 0, "efficiency_of_an_ideal_solar_cell_0.5_μm_thick_by_direct_absorption_percent": 0.0}, "ground_state": {"method": "r²SCAN", "program": "dft", "energy_above_hull_meV_per_atom": 12, "magnetic_order": "none"}, "notes_on_the_results": {"notes": ["Every transition is moved up by 1.48 eV, which makes the least direct gap 4.86 eV, as in HSE06. The band gap in HSE06 is 4.83 eV, and without phonons nothing is absorbed between the two.", "The transition across r²SCAN's least direct gap, at Z, is forbidden or nearly so: its Kane energy 2|p|²/m is under 0.01 eV. The first transition at that point whose mean Kane energy is 1 eV or more lies 2.19 eV higher.", "Direct absorption that is under 1 per μm, but can still matter in a thick piece, begins at the least direct gap of 4.86 eV.", "Some polarisation reaches 1 per μm at 5.18 eV, and at 5.34 eV all of them do, a spread of 0.16 eV. By axis, it is first reached at 5.18 eV across c and 5.34 eV along c.", "Up to 12 eV, the mean ε₂, smoothed by 0.1 eV, has peaks of 4.3 at 6.4 eV, 4.5 at 7.1 eV, 4.8 at 7.9 eV and 3.7 at 9.6 eV.", "Spin–orbit coupling, which is left out, narrows the band gap by 0.08 eV, but hardly changes the least direct one."]}, "run_times": {"this_property": ["HSE06 single point with band energies (10 atoms, 54 k-points, bands at 4 k-points): 63 s on 16 vCPUs (Intel Xeon).", "r²SCAN single point with independent-particle optics (10 atoms, 175 k-points, 90 bands, k·p interpolation between the k-points): 40 s on 4 vCPUs (Intel Xeon).", "r²SCAN single point with independent-particle optics (10 atoms, 175 k-points, 1 k-point for the optics, 34 empty bands): 19 s on 4 vCPUs (Intel Xeon).", "Together these used 21 vCPU-minutes."]}}